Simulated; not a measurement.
{"formula": "Y2Te", "space_group": "Pnma", "property": "electric field gradients and quadrupole couplings", "method": {"name": "r²SCAN+rVV10", "program": "dft", "known_error": "In our tests on 74 crystals, none a known magnet or with a U, 83 quadrupole couplings lay typically 10% from the measured ones, but small ones can be far off, and in four salts with nearly degenerate d orbitals Fe's Mössbauer splittings were mostly 1.6 to 3 times too large."}, "notes": ["The gradients are for atoms at rest. Vzz is the tensor's principal value of largest size. A site's number counts its element's sites in the structure's order.", "Spin–orbit coupling is left out, which can move the gradients at and beside Te. In our tests it moved some heavy elements' by next to nothing, and Bi's in Bi₂Se₃ by over half.", "The gradients are those of the magnetic state, whose order, uneven filling of the orbitals or slight distortion can give a site a gradient or an asymmetry that the structure's symmetry forbids. Where it makes a site's atoms differ, the largest is given."], "caution": "The crystal's structure or ground state is in some doubt; see the notes after the results.", "values": {"sites": {"Y1": {"Vzz_1e21_V_per_m2": -3.86, "asymmetry": 0.59}, "Y2": {"Vzz_1e21_V_per_m2": 4.93, "asymmetry": 0.56}, "Y3": {"Vzz_1e21_V_per_m2": -4.64, "asymmetry": 0.72}, "Y4": {"Vzz_1e21_V_per_m2": -3.53, "asymmetry": 0.2}, "Y5": {"Vzz_1e21_V_per_m2": 2.44, "asymmetry": 0.61}, "Y6": {"Vzz_1e21_V_per_m2": -2.5, "asymmetry": 0.58}, "Te1": {"Vzz_1e21_V_per_m2": 4.68, "asymmetry": 0.67, "Vzz_axis": "at 53° to its shortest bond (to Y)"}, "Te2": {"Vzz_1e21_V_per_m2": 9.29, "asymmetry": 0.13, "Vzz_axis": "at 53° to its shortest bond (to Y)"}, "Te3": {"Vzz_1e21_V_per_m2": -9.32, "asymmetry": 0.52, "Vzz_axis": "along b"}}}, "structure": {"cell": {"a": 21.878, "b": 4.096, "c": 11.56}, "sites": [["Y", "4c", 0.0159, 0.25, 0.1124], ["Y", "4c", 0.1094, 0.25, 0.8488], ["Y", "4c", 0.1581, 0.25, 0.5402], ["Y", "4c", 0.2673, 0.25, 0.2637], ["Y", "4c", 0.3528, 0.25, 0.5841], ["Y", "4c", 0.4661, 0.25, 0.8868], ["Te", "4c", 0.1265, 0.25, 0.2848], ["Te", "4c", 0.2398, 0.25, 0.9777], ["Te", "4c", 0.4296, 0.25, 0.1531]], "relaxed_in": "r²SCAN+rVV10", "starting_structure": "a guess, made by putting other elements into another crystal's structure, and relaxing or resizing it with learned potentials"}, "ground_state": {"method": "r²SCAN+rVV10", "program": "dft", "energy_above_hull_meV_per_atom": 1, "magnetic_order": "ferromagnetic", "kind_of_order_is_decided_in_this_method": false}, "notes_on_the_results": {"notes": ["By Löwdin's projections, Te1's p orbital along the axis of Vzz holds 1.48 electrons, and the two across it 1.51 each on average; Te2's p orbital along the axis of Vzz holds 1.46 electrons, and the two across it 1.51 each on average; Te3's p orbital along the axis of Vzz holds 1.50 electrons, and the two across it 1.46 each on average. These counts move charge from anions to cations, so they compare only between sites with like neighbours, and to about 0.03 electron. In our tests an imbalance of under 0.2 electron followed the gradient poorly.", "At Y1, Y2, Y3, Y4, Y5 and Y6, a coarser mesh of k-points may change the gradient by up to a quarter, or by 0.04 × 10²¹ V/m² where it is small.", "The remaining notes are on the crystal's structure and ground state.", "The magnetic order is undecided, since the lowest states are too close to rank with confidence. DFT often gives a metal weak moments that the real one lacks, so this one's may not be real."]}, "run_times": {"this_property": ["r²SCAN+rVV10 single point with electric field gradients, 2 runs (36 atoms, spin-polarised): 3.8 min (60 k-points) and 6.1 min (108 k-points) on 16 vCPUs (Intel Xeon).", "r²SCAN+rVV10 single point (36 atoms, 96 k-points, spin-polarised): 8.2 min on 16 vCPUs (Intel Xeon).", "Together these used 4.8 vCPU-hours."]}}